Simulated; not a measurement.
{"formula": "Zr6RhAs2", "space_group": "P-62m", "property": "electric field gradients and quadrupole couplings", "method": {"name": "r²SCAN", "program": "dft", "known_error": "In our tests on 74 crystals, 83 quadrupole couplings of various elements lay typically 10% from the measured ones, and within 25% four times in five, though small ones can be far off."}, "notes": ["The gradients are for atoms at rest. Vzz is the tensor's principal value of largest size. A coupling is the size of eQVzz/h, for the isotope's tabulated quadrupole moment Q (Stone, IAEA, INDC(NDS)-0833, 2021). A site's number counts its element's sites in the structure's order."], "caution": "Some of these results are doubtful; see the notes after them.", "values": {"sites": {"Zr1": {"Vzz_1e21_V_per_m2": -4.94, "asymmetry": 0.8, "isotope": "91Zr", "quadrupole_coupling_size_MHz": 21.0, "highest_NQR_line_MHz": 5.74}, "Zr2": {"Vzz_1e21_V_per_m2": -4.86, "asymmetry": 0.07, "isotope": "91Zr", "quadrupole_coupling_size_MHz": 20.7, "highest_NQR_line_MHz": 6.2}, "Rh": {"Vzz_1e21_V_per_m2": 19.0, "asymmetry": 0.0}, "As": {"Vzz_1e21_V_per_m2": -1.01, "asymmetry": 0.0, "Vzz_axis": "along c", "isotope": "75As", "quadrupole_coupling_size_MHz": 7.57, "highest_NQR_line_MHz": 3.79}}}, "structure": {"cell": {"a": 7.588, "c": 3.603}, "sites": [["Zr", "3f", 0.4146, 0, 0], ["Zr", "3g", 0.7446, 0, 0.5], ["Rh", "1a", 0, 0, 0], ["As", "2d", "1/3", "2/3", 0.5]], "relaxed_in": "r²SCAN", "starting_structure": "a calculated one from the Alexandria database"}, "ground_state": {"method": "r²SCAN", "program": "dft", "energy_above_hull_meV_per_atom": 24, "magnetic_order": "none"}, "notes_on_the_results": {"notes": ["By Löwdin's projections, As's p orbital along the axis of Vzz holds 1.29 electrons, and the two across it 1.29 each on average. These counts move charge from anions to cations, so they compare only between sites with like neighbours, and to about 0.03 electron. In our tests an imbalance of under 0.2 electron followed the gradient poorly.", "At Zr1, Zr2 and Rh, a coarser mesh of k-points may change the gradient by up to a quarter, or by 0.04 × 10²¹ V/m² where it is small.", "Where the asymmetry is near 1, Vzz's sign and axis say little."]}, "run_times": {"this_property": ["r²SCAN single point with electric field gradients (9 atoms, 2,783 k-points): 19 s on 16 vCPUs (AMD EPYC).", "r²SCAN single point with electric field gradients (9 atoms, 1,458 k-points): 43 s on 4 vCPUs (AMD EPYC).", "r²SCAN single point (9 atoms, 686 k-points): 34 s on 4 vCPUs (AMD EPYC).", "Together these used 10 vCPU-minutes."]}}